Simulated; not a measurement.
{"formula": "SrCeAgSe2S", "space_group": "Cmcm", "property": "band gap", "method": {"name": "HSE06, without phonons or spin–orbit coupling", "program": "dft", "known_error": "We have no test on such magnets, and in our tests on 44 magnetic insulators of 3d metals HSE06 missed the measured gap by 0.7 eV on average."}, "notes": ["Coordinates of k are in the reciprocal axes of the conventional cell.", "The remaining notes are on the crystal's structure and ground state.", "r²SCAN leaves the 4f electron of trivalent Ce at the Fermi level, which can make an insulator a metal. A partly filled 4f shell has several states in r²SCAN, and a calculation can end in one that is up to 0.1 eV per atom above the lowest.", "r²SCAN+rVV10 can choose the wrong magnetic order, or give one to a crystal that really has none."], "caution": "The crystal's structure or ground state is in some doubt; see the notes after the results.", "structure": {"cell": {"a": 4.233, "b": 13.614, "c": 10.659}, "sites": [["Ag", "4c", 0, 0.4773, 0.25], ["Sr", "4c", 0, 0.7426, 0.25], ["Ce", "4a", 0, 0, 0], ["Se", "8f", 0, 0.353, 0.0625], ["S", "4c", 0, 0.0845, 0.25]], "relaxed_in": "r²SCAN+rVV10", "starting_structure": "a calculated one from the Open Quantum Materials Database"}, "values": {"band_gap_eV": 2.33, "gap_type": "indirect", "valence_top_at": "Γ", "conduction_bottom_at": "zone-boundary point k = (0, 1, 0)", "least_direct_gap_eV": 2.79, "least_direct_gap_at": "zone-boundary point k = (0, 1, 0)"}, "ground_state": {"method": "r²SCAN+rVV10", "program": "dft", "energy_above_hull_meV_per_atom": 13, "band_gap_eV": 0.83, "magnetic_order": "antiferromagnetic", "kind_of_order_is_decided_in_this_method": false}, "notes_on_the_results": {"notes": ["The remaining notes are on the crystal's structure and ground state.", "The magnetic order is undecided, since the lowest states are too close to rank with confidence.", "The gap depends on the order: in r²SCAN+rVV10 and on the same k-points, another state, with a net moment of 1.0 μB per formula unit, has a gap that is 0.06 eV narrower."]}, "run_times": {"this_property": ["HSE06 single point with band energies (12 atoms, 24 k-points, bands at 5 k-points, spin-polarised): 8.8 min on 16 vCPUs (Intel Xeon)."]}}